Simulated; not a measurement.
{"formula": "InAlP2", "space_group": "P-4m2", "property": "lattice thermal conductivity", "of": {"temperature_K": 300}, "method": {"name": "the phonons' Boltzmann equation with three-phonon, four-phonon and isotope scattering, and wave-like tunnelling between branches, on forces from r²SCAN", "program": "The DFT code, phono3py 4.13 and FourPhonon 1.3, with our own scripts for the force constants", "known_error": "In our test of r²SCAN near 300 K on 44 crystals that are bonded in three dimensions, it lay typically 13% above single crystals' measured values and 50% above polycrystals', and one in ten was off by a factor of 2."}, "notes": ["In and Al are ordered here on sites with like surroundings, over which a real sample may mix them at random. The conductivity is the ordered model's. Scattering by disorder is left out, so the disordered alloy's may be several times lower, above all where it mixes unlike masses.", "The conductivity is a mean over directions, for the perfect lattice as it is at 0 K, whether or not that survives to this temperature.", "The force constants were fitted to the forces in 128 randomly displaced supercells, with Born charges found by perturbation theory with r²SCAN.", "The strongest bonds set the cubic forces' share, which says little of a loosely held atom.", "The carriers' medians are weighted by the heat that each mode carries, and that of the free path needn't be the product of the other two. These medians follow whichever modes still carry the heat, so more scattering can raise them.", "Branches are counted from the lowest at each wavevector.", "The phonons' mesh has 3,757 wavevectors, and a listed mode's share of the heat is that of all its equivalent wavevectors together. The modes nearest Γ also stand for the longer waves that the mesh misses, so their shares, and those of the lowest frequencies, depend on the mesh.", "The grains' walls are taken to scatter every phonon.", "Wavevectors q are in the reciprocal axes of the conventional cell.", "The remaining notes are on the crystal's structure and ground state.", "The gap in r²SCAN is typically 20 to 30% too narrow, by our tests."], "caution": "The crystal's structure or ground state is in some doubt; see the notes after the results.", "values": {"conductivity_W_per_m_K": 38, "conductivity_by_axis_W_per_m_K": {"a": 42, "b": 42, "c": 28}, "isotopically_pure_conductivity_W_per_m_K": 38, "conductivity_in_100_nm_grains_W_per_m_K": 14, "lattice_thermal_diffusivity_mm2_per_s": 24, "isochoric_heat_capacity_MJ_per_m3_K": 1.56, "heat_carriers": {"median_free_path_nm": 300, "median_speed_km_per_s": 3.1, "median_lifetime_ps": 93, "percent_of_heat_capacity_that_carries_half_the_heat": 1.3}, "frequency_below_which_heat_is_carried_cm-1": {"50%": 56, "90%": 154}, "percent_of_heat_by_frequency_cm-1": {"0 to 20": 10, "20 to 40": 22, "40 to 60": 22, "60 to 80": 15, "80 to 100": 7, "100 to 120": 4, "120 to 140": 7, "140 to 160": 5, "160 to 180": 2, "180 to 200": 2, "over 200": 3}, "percent_of_heat_by_branch": {"1": 31, "2": 26, "3": 21, "4": 12, "5": 8, "6": 1, "7 to 12": 1}, "modes_that_carry_the_most_heat": [{"branch": 1, "at": "q = (1/17, 0, 0)", "equivalent_wavevectors": 4, "frequency_cm-1": 13, "speed_km_per_s": 2.7, "lifetime_ps": 1900, "percent_of_heat": 3.5}, {"branch": 3, "at": "q = (1/17, 0, 1/13)", "equivalent_wavevectors": 8, "frequency_cm-1": 42, "speed_km_per_s": 6.0, "lifetime_ps": 200, "percent_of_heat": 3.0}, {"branch": 1, "at": "q = (1/17, 0, 1/13)", "equivalent_wavevectors": 8, "frequency_cm-1": 19, "speed_km_per_s": 2.8, "lifetime_ps": 770, "percent_of_heat": 2.6}, {"branch": 3, "at": "q = (1/17, 0, 0)", "equivalent_wavevectors": 4, "frequency_cm-1": 30, "speed_km_per_s": 5.9, "lifetime_ps": 280, "percent_of_heat": 2.5}, {"branch": 3, "at": "q = (0, 0, 1/13)", "equivalent_wavevectors": 2, "frequency_cm-1": 25, "speed_km_per_s": 5.5, "lifetime_ps": 540, "percent_of_heat": 1.9}, {"branch": 2, "at": "q = (1/17, 0, 1/13)", "equivalent_wavevectors": 8, "frequency_cm-1": 21, "speed_km_per_s": 3.1, "lifetime_ps": 440, "percent_of_heat": 1.8}, {"branch": 3, "at": "q = (1/17, 1/17, 1/13)", "equivalent_wavevectors": 8, "frequency_cm-1": 48, "speed_km_per_s": 5.4, "lifetime_ps": 150, "percent_of_heat": 1.6}, {"branch": 1, "at": "q = (1/17, 1/17, 1/13)", "equivalent_wavevectors": 8, "frequency_cm-1": 23, "speed_km_per_s": 3.0, "lifetime_ps": 470, "percent_of_heat": 1.6}], "heat_capacity_weighted_anharmonic_linewidth_percent_of_frequency": 0.54, "cubic_forces_at_classical_thermal_displacements_percent_of_harmonic": 16, "four_phonon_percent_of_heat_carrying_phonons_scattering": 8, "tunnelling_percent_of_conductivity": 0}, "structure": {"cell": {"a": 4.017, "c": 5.693}, "sites": [["In", "1a", 0, 0, 0], ["Al", "1c", 0.5, 0.5, 0.5], ["P", "2g", 0, 0.5, 0.2725]], "relaxed_in": "r²SCAN", "starting_structure": "a calculated one, made by putting other elements into a structure from the Materials Project or the Crystallography Open Database and relaxing it with the learned potential PET-OMat"}, "ground_state": {"method": "r²SCAN", "program": "dft", "energy_above_hull_meV_per_atom": 14, "magnetic_order": "none"}, "notes_on_the_results": {"notes": ["The conductivity would be 9% higher without four-phonon scattering, and 4% lower in the relaxation-time approximation.", "Our own correction for the longest sound waves, which phono3py's mesh samples poorly, gives 10% of the conductivity.", "A separate calculation of its harmonic spectrum, by frozen waves, found no imaginary mode at its own wavevectors.", "The remaining notes are on the crystal's structure and ground state.", "Another structure of this formula, one from Alexandria in space group I-42d, lies 14 meV per atom below the crystal."]}, "run_times": {"this_property": ["Drawing of randomly displaced supercells: 1 s on 4 vCPUs (AMD EPYC).", "r²SCAN single point, 116 runs: from 4 s (16 atoms, 18 k-points) to 16 s (28 atoms, 12 k-points) on 4 vCPUs, summing to 18 min.", "r²SCAN single point, 16 runs: from 5 s (32 atoms, 12 k-points) to 14 s (32 atoms, 3×3×3 k-mesh) on 16 vCPUs (AMD EPYC), summing to 2.2 min.", "r²SCAN DFPT permittivity and Born charges with their ground state (4 atoms, 150 k-points, 700-point k-mesh for the density and further k-points of its own for the field's response): 20 s on 4 vCPUs (AMD EPYC).", "phono3py and FourPhonon, phonon Boltzmann transport with three-phonon scattering and randomly sampled four-phonon processes, after a fit of force constants to given forces (4 atoms, 3,757 three-phonon q-points): 2.5 min on 16 vCPUs (Intel Xeon).", "Together these used 2.5 vCPU-hours."]}}